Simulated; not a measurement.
{"formula": "SrAg3Au8", "space_group": "R3m", "property": "plasma frequency and Fermi velocity", "method": {"name": "r²SCAN", "program": "The DFT code and BoltzTraP2 26.3.1", "known_error": "In our tests on 28 metals, its plasma frequencies missed the measured ones by 13% in the median and were mostly too high, most of all in the magnets Fe and FeSn, at 1.7 and 2.6 times the measured."}, "notes": ["BoltzTraP2 interpolated the bands from 1794 irreducible k-points. The sums over the Fermi surface are at 300 K, without spin–orbit coupling. The plasma frequency is Drude's, unscreened. All electrons are taken to have one mean free path λ, which isn't calculated. Correlations that make electrons heavier are left out."], "structure": {"cell": {"a": 5.517, "c": 27.197}, "sites": [["Sr", "3a", 0, 0, 0], ["Ag", "3a", 0, 0, 0.1309], ["Ag", "3a", 0, 0, 0.4962], ["Ag", "3a", 0, 0, 0.6047], ["Au", "3a", 0, 0, 0.3128], ["Au", "3a", 0, 0, 0.8132], ["Au", "9b", 0.166, 0.834, 0.3987], ["Au", "9b", 0.1676, 0.8324, 0.8946]], "relaxed_in": "r²SCAN", "starting_structure": "a calculated one from the Alexandria database"}, "values": {"plasma_frequency_eV": 4.77, "rms_fermi_velocity_1e5_m_per_s": 8.15, "resistivity_times_mean_free_path_1e-16_ohm_m2": 18.4, "lowest_plasma_frequency_eV": 4.35, "highest_plasma_frequency_eV": 4.96, "resistivity_times_mean_free_path_along_best_axis_1e-16_ohm_m2": 17.3, "resistivity_times_mean_free_path_along_worst_axis_1e-16_ohm_m2": 21.0}, "ground_state": {"method": "r²SCAN", "program": "dft", "energy_above_hull_meV_per_atom": 64, "magnetic_order": "none"}, "notes_on_the_results": {"notes": ["The plasma frequency is 4.96 eV in the ab plane and 4.35 along c, with a root mean square of 4.77. On their own k-mesh, these sums have 0.26 states per eV and atom at the Fermi level.", "The resistivity times λ is 17.3 × 10⁻¹⁶ Ω m² in the ab plane and 21.0 along c, with a harmonic mean of 18.4."]}, "run_times": {"this_property": ["r²SCAN single point with band energies (12 atoms, 196 k-points, bands at 42 k-points): 36 s on 4 vCPUs (AMD EPYC).", "r²SCAN single point with band energies, 10 runs (12 atoms, 196 k-points): from 17 s (bands at 98 k-points) to 92 s (bands at 320 k-points) on 16 vCPUs, summing to 11 min.", "BoltzTraP2, band interpolation and Boltzmann transport, 5 runs (12 atoms, 5 bands): from 5 s (42 irreducible k-points) to 21 s (1,794 irreducible k-points) on 4 vCPUs (AMD EPYC), summing to 48 s.", "Together these used 3.2 vCPU-hours."]}}